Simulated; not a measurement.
{"formula": "Ca2FeNbO6", "space_group": "P2_1/c", "property": "lattice thermal conductivity", "of": {"temperature_K": 300}, "method": {"name": "the phonons' Boltzmann equation with three-phonon, four-phonon and isotope scattering but none by spins, and wave-like tunnelling between branches, on forces from r²SCAN+U", "program": "The DFT code, phono3py 4.13 and FourPhonon 1.3, with our own scripts for the force constants", "known_error": "In our test of r²SCAN near 300 K on 44 crystals that are bonded in three dimensions, it lay typically 13% above single crystals' measured values and 50% above polycrystals', and one in ten was off by a factor of 2. None of those was a metal or a magnet, or held hydrogen."}, "notes": ["The crystal is taken as perfectly ordered, and any mixing of its elements on one kind of site, as in a solid solution, would usually lower the conductivity, and greatly if their masses differ widely.", "The conductivity is a mean over directions, for the perfect lattice as it is at 0 K, whether or not that survives to this temperature.", "The force constants were fitted to the forces in 36 randomly displaced supercells, with Born charges found by perturbation theory with PBEsol+U, on the crystal as relaxed in that, with a U of 3.5 eV on Fe.", "The forces are those of the antiferromagnetic state that was calculated, at 0 K. Heat that the spins carry is left out, and so is their scattering of phonons. That scattering would lower the lattice's part, above all where the spins are disordered. In our test at 300 K, MnF₂, MnO and MnTe, and NiO and Fe₂O₃ with a U, came out at 0.7 to 1.4 times their measured conductivities, but Cr₂O₃ at 3.4 times.", "The strongest bonds set the cubic forces' share, which says little of a loosely held atom.", "The carriers' medians are weighted by the heat that each mode carries, and that of the free path needn't be the product of the other two. These medians follow whichever modes still carry the heat, so more scattering can raise them.", "Branches are counted from the lowest at each wavevector.", "The phonons' mesh has 315 wavevectors, and a listed mode's share of the heat is that of all its equivalent wavevectors together. The modes nearest Γ also stand for the longer waves that the mesh misses, so their shares, and those of the lowest frequencies, depend on the mesh.", "Tunnelling between branches is in the conductivity, and is left out of the shares of the heat and of the medians.", "An element's sites are numbered in the order in which the structure lists them.", "The heat capacity and the diffusivity too are the vibrations' alone.", "Wavevectors q are in the reciprocal axes of the conventional cell.", "The remaining notes are on the crystal's structure and ground state.", "In our tests on oxides, the gap in r²SCAN with a U missed measured ones by 0.5 eV on average, and was about as often too wide as too narrow.", "r²SCAN+U can choose the wrong magnetic order, or give one to a crystal that really has none."], "structure": {"cell": {"a": 5.425, "b": 5.569, "c": 9.439, "beta": 124.91}, "sites": [["Ca", "4e", 0.237, 0.0495, 0.7486], ["Fe", "2a", 0, 0, 0], ["Nb", "2d", 0.5, 0, 0.5], ["O", "4e", 0.1605, 0.2025, 0.4544], ["O", "4e", 0.251, 0.7084, 0.4518], ["O", "4e", 0.3416, 0.0272, 0.2521]], "relaxed_in": "r²SCAN+U (U = 2.5 eV on Fe)", "starting_structure": "a calculated one from the Alexandria database"}, "values": {"conductivity_W_per_m_K": 5.1, "conductivity_by_axis_W_per_m_K": {"a": 5.2, "b": 4.7, "c": 5.2}, "principal_conductivities_W_per_m_K": [4.7, 5.1, 5.4], "isotopically_pure_conductivity_W_per_m_K": 5.1, "conductivity_in_100_nm_grains_W_per_m_K": 3.9, "conductivity_by_axis_within_one_100_nm_grain_W_per_m_K": {"a": 4.0, "b": 3.7, "c": 4.0}, "frequency_below_which_heat_is_carried_in_100_nm_grains_cm-1": {"50%": 98, "90%": 274}, "percent_of_heat_by_the_lowest_three_branches_in_100_nm_grains": 58, "lattice_thermal_diffusivity_mm2_per_s": 1.8, "isochoric_heat_capacity_MJ_per_m3_K": 2.8, "heat_carriers": {"median_free_path_nm": 26, "median_speed_km_per_s": 3.7, "median_lifetime_ps": 5.6, "percent_of_heat_capacity_that_carries_half_the_heat": 0.61}, "frequency_below_which_heat_is_carried_cm-1": {"50%": 87, "90%": 238}, "percent_of_heat_by_frequency_cm-1": {"0 to 50": 16, "50 to 100": 46, "100 to 150": 15, "150 to 200": 9, "200 to 250": 5, "250 to 300": 3, "300 to 350": 2, "over 350": 4}, "percent_of_heat_by_branch": {"1": 20, "2": 23, "3": 25, "4": 4, "5": 2, "6": 1, "7 to 60": 25}, "modes_that_carry_the_most_heat": [{"branch": 3, "at": "q = (1/9, 0, 0)", "equivalent_wavevectors": 2, "frequency_cm-1": 66, "speed_km_per_s": 7.7, "lifetime_ps": 18, "percent_of_heat": 4.6}, {"branch": 3, "at": "q = (1/9, 0, −1/5)", "equivalent_wavevectors": 2, "frequency_cm-1": 61, "speed_km_per_s": 7.6, "lifetime_ps": 18, "percent_of_heat": 4.3}, {"branch": 3, "at": "q = (0, 1/7, 1/5)", "equivalent_wavevectors": 4, "frequency_cm-1": 97, "speed_km_per_s": 7.5, "lifetime_ps": 6.9, "percent_of_heat": 3.1}, {"branch": 3, "at": "q = (0, 1/7, 0)", "equivalent_wavevectors": 2, "frequency_cm-1": 66, "speed_km_per_s": 7.4, "lifetime_ps": 10, "percent_of_heat": 3.0}, {"branch": 3, "at": "q = (1/9, 1/7, 0)", "equivalent_wavevectors": 4, "frequency_cm-1": 94, "speed_km_per_s": 7.2, "lifetime_ps": 5.8, "percent_of_heat": 2.5}, {"branch": 3, "at": "q = (0, 0, 1/5)", "equivalent_wavevectors": 2, "frequency_cm-1": 68, "speed_km_per_s": 7.7, "lifetime_ps": 8.8, "percent_of_heat": 2.3}, {"branch": 2, "at": "q = (0, 1/7, 0)", "equivalent_wavevectors": 2, "frequency_cm-1": 41, "speed_km_per_s": 4.6, "lifetime_ps": 20, "percent_of_heat": 2.2}, {"branch": 3, "at": "q = (1/9, 1/7, −1/5)", "equivalent_wavevectors": 4, "frequency_cm-1": 90, "speed_km_per_s": 7.1, "lifetime_ps": 5.2, "percent_of_heat": 2.1}], "heat_capacity_weighted_anharmonic_linewidth_percent_of_frequency": 2.5, "cubic_forces_at_classical_thermal_displacements_percent_of_harmonic": 15, "four_phonon_percent_of_heat_carrying_phonons_scattering": 9, "tunnelling_percent_of_conductivity": 14}, "ground_state": {"method": "r²SCAN+U", "program": "dft", "energy_above_hull_meV_per_atom": 0, "magnetic_order": "antiferromagnetic"}, "notes_on_the_results": {"notes": ["The direction of the lowest principal value lies along b.", "The conductivity would be 9% higher without four-phonon scattering, and unchanged in the relaxation-time approximation.", "Our own correction for the longest sound waves, which phono3py's mesh samples poorly, gives 15% of the conductivity.", "The grains' walls are taken to scatter every phonon. The conductivity in grains includes 0.71 W/(m K) of tunnelling, which was calculated again with the walls' scattering added to the modes' widths. The values by axis within one grain include tunnelling.", "Tunnelling isn't calculated again for the mean values without four-phonon scattering and with one isotope of each element, but is held at 0.71 W/(m K).", "By the fitted force constants, the lowest optical mode at Γ is 109 cm⁻¹, moving the atoms mostly along a, with 45% of its kinetic energy on Nb, 22% on Ca, 21% on O (13% on O1) and 12% on Fe; and the lowest mode of the waves that double the cell, at q = (0, 0, 1/2), is 83 cm⁻¹, moving the atoms mostly along a, with 34% of its kinetic energy on Nb, 25% on O, 23% on Ca and 19% on Fe. A mode can be low because its atoms are heavy, so these shares needn't show which atom is held most loosely.", "A separate calculation of its harmonic spectrum, by frozen waves, found no imaginary mode at its own wavevectors."]}, "run_times": {"this_property": ["Drawing of randomly displaced supercells: 5 s on 4 vCPUs (Intel Xeon).", "r²SCAN+U single point, 40 runs (spin-polarised): from 25 s (120 atoms, 3 k-points) to 1.7 min (200 atoms, 4 k-points) on 16 vCPUs (AMD EPYC), summing to 36 min.", "PBEsol+U single point, 2 runs (40 atoms, spin-polarised): 13 s (24 k-points) and 27 s (96 k-points) on 16 vCPUs (AMD EPYC).", "PBEsol+U relaxation (40 atoms, 24 k-points, spin-polarised, 5 steps): 25 s on 16 vCPUs (AMD EPYC).", "PBEsol+U single point with band energies, 2 runs (40 atoms, 96 k-points, spin-polarised): 65 s (bands at 61 k-points) and 77 s (bands at 73 k-points) on 16 vCPUs (AMD EPYC).", "PBEsol+U DFPT permittivity and Born charges with their ground state (40 atoms, 32 k-points, further k-points of its own for the field's response, spin-polarised): 5.0 min on 16 vCPUs (AMD EPYC).", "phono3py and FourPhonon, phonon Boltzmann transport with three-phonon scattering and randomly sampled four-phonon processes, after a fit of force constants to given forces (20 atoms, 315 three-phonon q-points): 12 min on 16 vCPUs (AMD EPYC).", "Together these used 15 vCPU-hours."]}}